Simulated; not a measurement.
{"formula": "C14H14ClN3O2", "space_group": "P2_1", "property": "band gap", "method": {"name": "HSE06, without phonons or spin–orbit coupling, but for the values that name the coupling", "program": "dft", "known_error": ""}, "values": {"band_gap_eV": 3.77, "gap_type": "direct", "valence_top_at": "Γ", "conduction_bottom_at": "Γ", "least_direct_gap_eV": 3.77, "band_gap_with_spin_orbit_eV": 3.77}, "structure": {"cell": {"a": 6.553, "b": 3.79, "c": 26.298, "beta": 94.67}, "sites": [["C", "2a", 0.028, 0, 0.4204], ["C", "2a", 0.0294, 0.7294, 0.3377], ["C", "2a", 0.0845, 0.6188, 0.2455], ["C", "2a", 0.109, 0.2651, 0.7788], ["C", "2a", 0.1005, 0.1778, 0.9444], ["C", "2a", 0.1322, 0.9062, 0.3786], ["C", "2a", 0.1767, 0.1434, 0.6617], ["C", "2a", 0.1784, 0.4169, 0.5797], ["C", "2a", 0.2501, 0.4632, 0.2244], ["C", "2a", 0.2812, 0.2385, 0.6201], ["C", "2a", 0.2769, 0.3848, 0.172], ["C", "2a", 0.3088, 0.3467, 0.9502], ["C", "2a", 0.4351, 0.1943, 0.1576], ["C", "2a", 0.4637, 0.1186, 0.1041], ["H", "2a", -0.0182, 0.3657, 0.931], ["H", "2a", 0.0625, 0.0765, 0.9813], ["H", "2a", 0.086, 0.3636, 0.8169], ["H", "2a", 0.1055, 0.1418, 0.4521], ["H", "2a", 0.0991, -0.0437, 0.9179], ["H", "2a", 0.1652, 0.4793, 0.7559], ["H", "2a", 0.1638, 0.4837, 0.1429], ["H", "2a", 0.2309, 0.0672, 0.7829], ["H", "2a", 0.2567, -0.0035, 0.6926], ["H", "2a", 0.2911, 0.9786, 0.377], ["H", "2a", 0.3123, 0.5799, 0.9745], ["H", "2a", 0.4402, 0.1657, 0.6192], ["H", "2a", 0.4277, 0.1662, 0.9656], ["H", "2a", 0.4521, 0.5893, 0.814], ["O", "2a", 0.3462, 0.1949, 0.0676], ["O", "2a", 0.3573, 0.4499, 0.8994], ["N", "2a", 0.1401, 0.6199, 0.2964], ["N", "2a", 0.3303, 0.4767, 0.3062], ["N", "2a", 0.395, 0.3835, 0.2631], ["Cl", "2a", 0.3141, 0.5473, 0.5289]], "relaxed_in": "r²SCAN+rVV10", "starting_structure": "a measured one from the Crystallography Open Database"}, "ground_state": {"method": "r²SCAN+rVV10", "program": "dft", "energy_above_hull_meV_per_atom": 278, "band_gap_eV": 3.03, "magnetic_order": "none"}, "notes_on_the_results": {"notes": ["Spin–orbit coupling doesn't change the gap in r²SCAN on this structure, and so is taken not to change HSE06's.", "The remaining notes are on the crystal's structure and ground state.", "Its volume ends 8% smaller and its cell's b ends 7% shorter than in the measured structure from which it began. The calculation leaves out thermal and zero-point expansion."]}, "run_times": {"this_property": ["HSE06 single point with band energies (68 atoms, 15 k-points, bands at 8 k-points): 53 s on 32 vCPUs (Intel Xeon).", "r²SCAN single point, 2 runs (68 atoms): 15 s (18 k-points) and 19 s (60 k-points) on 16 vCPUs.", "r²SCAN single point with band energies, 2 runs (68 atoms, 18 k-points): 44 s (bands at 29 k-points) and 52 s (bands at 51 k-points) on 16 vCPUs (Intel Xeon).", "r²SCAN+SOC single point with band energies (68 atoms, 18 k-points, with a search for the band edges over many further k-points): 3.0 min on 16 vCPUs (Intel Xeon).", "Together these used 1.8 vCPU-hours.", "Of these, the runs added for a study of the band edges with spin–orbit coupling (methods run: r²SCAN, r²SCAN+SOC) used 83 vCPU-minutes.", "A calculation may also rest on runs that weren't added for it."]}}